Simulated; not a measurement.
{"formula": "PrAsS", "space_group": "Pnma", "property": "Seebeck coefficient against doping and temperature", "of": {"carriers": "electrons"}, "method": {"name": "Boltzmann equation at a constant relaxation time, on r²SCAN's bands with spin–orbit coupling", "program": "VASP 6.6.1 and BoltzTraP2 26.3.1", "known_error": "In our tests on six undoped semimetals at 300 K, it had the wrong sign in four, and missed the measured coefficients by 9 to 177 μV/K. In later tests with our DFT code on ScAs and WSi₂, whose bands overlap by over 1 eV, it had the right signs, and missed their small coefficients by up to 7 μV/K. In our tests on 18 doped crystals with gaps under 1 eV in r²SCAN, it missed 76 measured coefficients by 24 μV/K in the median, and nine in ten by under 100."}, "notes": ["The bands are VASP's, with its own PAW files, since our DFT code can't give spin–orbit coupling with the PAW files that we made to hold 4f in the core. So their gap without the coupling can differ from the ground state's.", "BoltzTraP2 interpolated the bands from 563 k-points that symmetry leaves distinct, and misses further points near the edges by about 4 meV.", "Each mass is that of one parabolic band with as many electrons and the same conductivity or Seebeck coefficient. Those are of the electrons alone, and count the undoped crystal's own among them.", "While one sign of carrier conducts, the coefficient depends on how the relaxation time changes with energy, and not on its length. The second set of values has scattering in proportion to the density of states, which in doped crystals missed measurements by more, nearly always falling short, and sometimes had the wrong sign.", "The highest power factor is sought among the dopings of 10¹⁷ to 10²¹ per cm³ that give the coefficient the carriers' own sign, and leave the Fermi level within 0.5 eV of the gap.", "Doping only moves the Fermi level in the static crystal's bands, which is crude at 10²¹ per cm³. Phonon drag and polarons are left out, and whether the crystal can be so doped or so heated isn't calculated.", "The remaining notes are on the crystal's structure and ground state.", "Pr is calculated as trivalent, with its 4f electrons held in the core, so their moment and levels are left out. Its PAW file is pslibrary's, regenerated with an added f projector that was set by agreement with VASP."], "caution": "Some of these results are doubtful; see the notes after them.", "values": {"net_doping_per_cm3": [1e+18, 1e+19, 1e+20, 1e+21], "seebeck_coefficient_microvolt_per_K": {"300 K": [-155, -172, -56, -17], "600 K": [-66, -138, -115, -36], "900 K": [-69, -97, -146, -56]}, "seebeck_coefficient_with_scattering_by_density_of_states_microvolt_per_K": {"300 K": [-123, -127, -8, -6], "600 K": [-14, -67, -46, -12], "900 K": [-1, -18, -62, -19]}, "seebeck_coefficient_by_axis_microvolt_per_K": {"a": {"300 K": [-72, -214, -111, -21], "600 K": [-76, -181, -169, -36], "900 K": [-84, -124, -190, -50]}, "b": {"300 K": [-182, -173, -53, -15], "600 K": [-96, -156, -112, -32], "900 K": [-93, -117, -143, -50]}, "c": {"300 K": [-38, -164, -67, -23], "600 K": [43, -55, -130, -49], "900 K": [14, -19, -154, -77]}}, "conductivity_over_relaxation_time_1e18_per_ohm_m_s": {"300 K": [1.2, 5.4, 32, 140], "600 K": [5.5, 6.7, 29, 140], "900 K": [11, 12, 27, 140]}, "conductivity_over_relaxation_time_by_axis_1e18_per_ohm_m_s": {"a": {"300 K": [0.026, 0.098, 1.3, 10], "600 K": [0.18, 0.22, 1.3, 9.9], "900 K": [0.47, 0.5, 1.4, 9.5]}, "b": {"300 K": [3.0, 14, 81, 320], "600 K": [13, 16, 72, 320], "900 K": [25, 27, 65, 310]}, "c": {"300 K": [0.67, 2.3, 13, 98], "600 K": [3.5, 3.6, 13, 97], "900 K": [7.3, 7.2, 13, 97]}}, "undoped_seebeck_coefficient_microvolt_per_K": {"300 K": -48, "600 K": -56, "900 K": -66}, "undoped_seebeck_coefficient_with_scattering_by_density_of_states_microvolt_per_K": {"300 K": -30, "600 K": -6, "900 K": 1}, "undoped_seebeck_coefficient_by_axis_microvolt_per_K": {"a": {"300 K": 58, "600 K": -61, "900 K": -79}, "b": {"300 K": -84, "600 K": -87, "900 K": -90}, "c": {"300 K": 83, "600 K": 54, "900 K": 18}}, "undoped_conductivity_over_relaxation_time_1e18_per_ohm_m_s": {"300 K": 1.1, "600 K": 5.4, "900 K": 11}, "undoped_conductivity_over_relaxation_time_by_axis_1e18_per_ohm_m_s": {"a": {"300 K": 0.026, "600 K": 0.18, "900 K": 0.46}, "b": {"300 K": 2.5, "600 K": 13, "900 K": 25}, "c": {"300 K": 0.68, "600 K": 3.6, "900 K": 7.3}}, "undoped_carriers_of_each_sign_per_cm3": {"300 K": 1e+18, "600 K": 7.8e+18, "900 K": 2.2e+19}, "fermi_level_above_the_conduction_band_bottom_eV": {"300 K": [-0.04, 0.01, 0.14, 0.48], "600 K": [-0.06, -0.03, 0.11, 0.48], "900 K": [-0.07, -0.05, 0.08, 0.46]}, "conductivity_mass_in_electron_masses": {"300 K": [0.05, 0.053, 0.088, 0.2], "600 K": [0.072, 0.074, 0.099, 0.2], "900 K": [0.096, 0.097, 0.11, 0.2]}, "seebeck_mass_in_electron_masses": {"300 K": [0.39, 0.37, 0.41, 0.57], "600 K": [0.42, 0.42, 0.47, 0.6], "900 K": [0.47, 0.47, 0.51, 0.64]}, "highest_power_factor_over_relaxation_time_1e10_W_per_m_K2_s": {"300 K": 16, "600 K": 38, "900 K": 63}, "doping_at_that_power_factor_per_cm3": {"300 K": 1e+19, "600 K": 9e+19, "900 K": 2e+20}, "seebeck_coefficient_at_that_power_factor_microvolt_per_K": {"300 K": -159, "600 K": -122, "900 K": -120}, "gap_of_these_bands_eV": 0.11}, "structure": {"cell": {"a": 17.693, "b": 3.935, "c": 4.015}, "sites": [["Pr", "4c", 0.1454, 0.25, 0.2298], ["As", "4c", 0.002, 0.25, 0.7038], ["S", "4c", 0.3132, 0.25, 0.2326]], "relaxed_in": "r²SCAN", "starting_structure": "a calculated one from the Materials Project"}, "ground_state": {"method": "r²SCAN", "program": "our DFT code", "energy_above_hull_meV_per_atom": 0, "magnetic_order_without_4f_moments": "none"}, "notes_on_the_results": {"notes": ["The undoped crystal's own electrons and holes change the coefficient by 10 μV/K or more up to 10¹⁸ per cm³ at 300 K, up to 10¹⁹ at 600 K and up to 10²⁰ at 900 K, and the second set's often at heavier doping and lower temperature too. Those values hang on the gap, and on giving electrons and holes the same relaxation time. r²SCAN usually makes a gap too narrow. In our DFT code and without spin–orbit coupling, HSE06 gives these bands a gap of 0.05 eV.", "The bands have a gap of 0.11 eV, against a gap or overlap of under 0.05 eV without spin–orbit coupling. A narrow gap or an overlap can change much with the method, and these results with it. The 4f electrons of Pr are held in the core. That leaves out their moments, which would scatter the carriers, and their levels, which may lie in the gap and trap them.", "Within 0.3 eV of their bottom, the conduction bands have minima at a point near k = (0.5, 0.03, 0.5) (2 valleys, shared by 2 bands) and at Γ (one valley, 0.07 eV higher). Here k is in the reciprocal axes of the conventional cell. Valleys with a barrier of under 15 meV between them count as one.", "If the real crystal has a gap, even HSE06 may leave it too narrow or closed, since the structure was relaxed without one, which can move the bonds that set it.", "The undoped values hang on the gap, and the coefficient above all on the assumption that electrons and holes have the same relaxation time. At 900 K the two sets disagree even in its sign, so the bands alone don't settle it.", "The values without an axis are for grains of all orientations side by side. It can conduct under 5% as well along a as it does at best, so the coefficient there is of little use, and a few carriers of the other sign can set it.", "The remaining notes are on the crystal's structure and ground state.", "Learned potentials relaxed some other structures of this formula and put them higher, and DFT didn't calculate them, so one may still be lower.", "The ground state's bands, in r²SCAN, touch or overlap only slightly, and that functional can close a real gap."]}, "run_times": {"this_property": ["VASP, r²SCAN single point, 2 runs (12 atoms): 59 s (25 k-points, light settings) and 3.7 min (72 k-points) on 4 vCPUs (Intel Xeon).", "VASP, r²SCAN single point with band energies (12 atoms, 72 k-points, bands at 511 k-points): 19 min on 16 vCPUs (AMD EPYC).", "VASP, r²SCAN+SOC single point with band energies, 4 runs (12 atoms, 64 k-points): from 24 min (bands at 42 k-points) to 90 min (bands at 254 k-points) on 16 vCPUs (AMD EPYC), summing to 3.9 h.", "BoltzTraP2, band interpolation and Boltzmann transport (12 atoms, 9 bands, 563 irreducible k-points): 14 s on 4 vCPUs (AMD EPYC).", "BoltzTraP2, band interpolation and search for valleys (12 atoms, 9 bands, 563 irreducible k-points): 12 s on 4 vCPUs (AMD EPYC).", "Together these used 68 vCPU-hours."]}}